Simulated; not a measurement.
{"formula": "CaAu4Al2", "space_group": "I4/mmm", "property": "relaxed structure and formation energy", "method": {"name": "r²SCAN", "program": "our DFT code", "known_error": "On alloys and other crystals with few anions or none in our tests, it missed measured formation enthalpies by 0.05 eV per atom and volumes by 1.5% on average. Its competing phases and elements may have used any of our builds. Put on one zero, their energies agreed within 0.13 meV per atom in nine of ten, but about one magnetic run in fifty ended in another state."}, "notes": ["A learned potential took the relaxation's first steps, and DFT finished it. No distortion of lower symmetry was looked for, except any that an order of spins or orbitals brings, so the crystal may be unstable against one.", "The values with spin–orbit coupling rest on a further run, with no atom moved. All the others leave it out. In our tests on six compounds, our DFT code and VASP differed by 0.01 eV per atom on average in the coupling's effect on the formation energy.", "The hull is built from a list of measured and predicted phases of these elements, in the same method. Most of those were relaxed by a learned potential and then loosely by DFT, which in a few left the potential's cell as it was.", "In our tests the cohesive energies of 22 transition metals missed by 0.4 eV per atom on average, and a compound carries its elements' errors in proportion.", "The states at the Fermi level are averaged over about 0.1 eV.", "The formation energy is relative to fcc Ca, fcc Au and fcc Al.", "Our list of phases has no other structure of this formula, so none was compared."], "values": {"formation_energy_eV_per_atom": -0.59, "energy_above_hull_meV_per_atom": 29, "cohesive_energy_eV_per_atom": 3.87, "band_gap_eV": 0.0, "states_at_fermi_level_per_eV_per_atom": 0.28, "unenhanced_sommerfeld_coefficient_mJ_per_K2_per_mol_of_atoms": 0.66, "density_g_per_cm3": 11.47, "volume_Å3_per_atom": 18.24, "magnetic_order": "none", "formation_energy_with_spin_orbit_eV_per_atom": -0.609, "band_gap_with_spin_orbit_eV": 0.0, "states_at_fermi_level_with_spin_orbit_per_eV_per_atom": 0.29, "dimensions_of_bonding": 3, "is_polar": false, "nearest_neighbours_Å": {"Al–Al": 2.72, "Au–Au": 2.78, "Ca–Au": 2.88}, "neighbours": {"Ca": "12 Au (4 at 2.88 and 8 at 3.36 Å)", "Au": "4 Au (2 at 2.78 and 2 at 2.87 Å), 4 Al at 2.82 Å and 3 Ca (1 at 2.88 and 2 at 3.36 Å)", "Al": "2 Al at 2.72 Å and 8 Au at 2.82 Å"}, "shortest_distances_of_other_pairs_Å": {"Ca–Al": 3.69}, "lowest_mixture_of_other_formulas": [{"formula": "Ca2Au9Al3", "space_group": "C2/c", "share_of_atoms": 0.5, "formation_energy_eV_per_atom": -0.598, "structure_is_from": "Alexandria"}, {"formula": "Ca2Au6Al3", "space_group": "R-3c", "share_of_atoms": 0.393, "formation_energy_eV_per_atom": -0.683, "structure_is_from": "OQMD"}, {"formula": "AuAl2", "space_group": "Fm-3m", "share_of_atoms": 0.107, "formation_energy_eV_per_atom": -0.483, "structure_is_from": "the Materials Project"}], "energy_above_that_mixture_meV_per_atom": 29}, "structure": {"cell": {"a": 6.851, "c": 5.442}, "sites": [["Ca", "2a", 0, 0, 0], ["Au", "8h", 0.2971, 0.2971, 0], ["Al", "4d", 0, 0.5, 0.25]], "relaxed_in": "r²SCAN", "before_relaxation": {"source": "a calculated one from the Open Quantum Materials Database", "space_group": "I4/mmm", "cell": {"a": 6.917, "c": 5.484}, "sites": [["Ca", "2a", 0, 0, 0], ["Au", "8h", 0.2968, 0.2968, 0], ["Al", "4d", 0, 0.5, 0.25]]}}, "notes_on_the_results": {"notes": ["The relaxed crystal is itself among the listed phases, one from OQMD.", "No lower state came from starting with parallel spins."]}, "run_times": {"relaxation_and_ground_state": ["The learned potential PET-MAD, first guess at the structure, which DFT may not use (7 atoms): 11 s on 4 vCPUs (Intel Xeon).", "Our DFT code, r²SCAN single point, 4 runs (7 atoms): from 4 s (256 k-points, light settings) to 12 s (256 k-points, spin-polarised, light settings) on 4 vCPUs (Intel Xeon 6975P-C), summing to 30 s.", "Our DFT code, r²SCAN single point (7 atoms, 9×9×9 k-mesh): 2 s on one H100 GPU.", "Our DFT code, r²SCAN relaxation (7 atoms, 7×7×7 k-mesh, 5 steps): 7 s on 4 vCPUs (Intel Xeon 6975P-C).", "Our DFT code, r²SCAN relaxation (7 atoms, 9×9×9 k-mesh, 3 steps): 7 s on 16 vCPUs (AMD EPYC).", "Our DFT code, r²SCAN single point with band energies (7 atoms, 7×7×7 k-mesh, bands at 163 k-points): 13 s on 4 vCPUs (Intel Xeon 6975P-C).", "Our DFT code, r²SCAN single point with density of states (7 atoms, 6×6×6 k-mesh, 12×12×12 k-mesh for the density of states): 9 s on 4 vCPUs (AMD EPYC 9R45).", "Our DFT code, r²SCAN+SOC single point with density of states (7 atoms, 6×6×6 k-mesh, 12×12×12 k-mesh for the density of states): 13 s on 16 vCPUs (AMD EPYC).", "Together these used 10 vCPU-minutes and 2 s of an H100."]}}